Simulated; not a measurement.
{"formula": "LaCeAg2Sb4", "space_group": "P4mm", "property": "electric field gradients and quadrupole couplings", "method": {"name": "r²SCAN+rVV10", "program": "dft", "known_error": "These runs use the DFT code's usual PAW data, as the ground state did."}, "notes": ["The gradients are for atoms at rest. Vzz is the tensor's principal value of largest size. A coupling is the size of eQVzz/h, for the isotope's tabulated quadrupole moment Q (Stone, IAEA, INDC(NDS)-0833, 2021). A site's number counts its element's sites in the structure's order.", "Spin–orbit coupling is left out, which can move the gradients at and beside Ce and Sb. In our tests it moved some heavy elements' by next to nothing, and Bi's in Bi₂Se₃ by over half.", "The gradients are those of the magnetic state, whose order, uneven filling of the orbitals or slight distortion can give a site a gradient or an asymmetry that the structure's symmetry forbids. Where it makes a site's atoms differ, the largest is given. An NQR line leaves out the hyperfine field of that order, which would split it.", "The remaining notes are on the crystal's structure and ground state.", "r²SCAN leaves the 4f electron of trivalent Ce at the Fermi level, which can make an insulator a metal. A partly filled 4f shell has several states in r²SCAN, and a calculation can end in one that is up to 0.1 eV per atom above the lowest.", "r²SCAN+rVV10 can give a metal moments that are too large, or that the real one lacks, and can choose the wrong order."], "caution": "Some of these results are doubtful; see the notes after them.", "structure": {"cell": {"a": 4.382, "c": 10.779}, "sites": [["La", "1a", 0, 0, 0], ["Ce", "1b", 0.5, 0.5, 0.4747], ["Ag", "2c", 0.5, 0, 0.7333], ["Sb", "1a", 0, 0, 0.5604], ["Sb", "1b", 0.5, 0.5, 0.9038], ["Sb", "2c", 0.5, 0, 0.2413]], "relaxed_in": "r²SCAN+rVV10", "starting_structure": "a calculated one from the Open Quantum Materials Database"}, "values": {"sites": {"La": {"Vzz_1e21_V_per_m2": 3.57, "asymmetry": 0.0, "isotope": "139La", "quadrupole_coupling_size_MHz": 17.8, "highest_NQR_line_MHz": 3.81}, "Ce": {"Vzz_1e21_V_per_m2": null}, "Ag": {"Vzz_1e21_V_per_m2": 0.78, "asymmetry": 0.97}, "Sb1": {"Vzz_1e21_V_per_m2": 14.2, "asymmetry": 0.0, "Vzz_axis": "along c", "isotope": "121Sb", "quadrupole_coupling_size_MHz": 187, "highest_NQR_line_MHz": 56.0}, "Sb2": {"Vzz_1e21_V_per_m2": 13.8, "asymmetry": 0.0, "Vzz_axis": "along c", "isotope": "121Sb", "quadrupole_coupling_size_MHz": 181, "highest_NQR_line_MHz": 54.2}, "Sb3": {"Vzz_1e21_V_per_m2": -43.3, "asymmetry": 0.05, "Vzz_axis": "along c", "isotope": "121Sb", "quadrupole_coupling_size_MHz": 569, "highest_NQR_line_MHz": 170}}}, "ground_state": {"method": "r²SCAN+rVV10", "program": "dft", "energy_above_hull_meV_per_atom": 0, "magnetic_order": "ferromagnetic", "kind_of_order_is_decided_in_this_method": false}, "notes_on_the_results": {"notes": ["In 10²¹ V/m², Vzz comes out as +3.83 (asymmetry 0.00) at Ce. That isn't given as a value, since the f shell may be partly filled, and this calculation can't be relied on for which of its orbitals are filled.", "At La and Ag, a coarser mesh of k-points may change the gradient by up to a quarter, or by 0.04 × 10²¹ V/m² where it is small.", "Where the asymmetry is near 1, Vzz's sign and axis say little.", "The remaining notes are on the crystal's structure and ground state.", "The magnetic order is undecided, since the lowest states are too close to rank with confidence.", "The magnetic order is in doubt, since the runs that ranked the orders may have filled the orbitals differently."]}, "run_times": {"this_property": ["r²SCAN+rVV10 single point with electric field gradients (8 atoms, 1,960 k-points, spin-polarised): 2.0 min on 16 vCPUs (Intel Xeon).", "r²SCAN+rVV10 single point with electric field gradients on a coarser k-mesh as a check, 3 runs (8 atoms, 968 k-points, spin-polarised): 4.6 to 7.6 min each on 4 vCPUs (Intel Xeon), summing to 18 min.", "r²SCAN+rVV10 search for the lowest filling of the orbitals with electric field gradients on a coarser k-mesh as a check (8 atoms, 968 k-points, spin-polarised): 15 min on 4 vCPUs (Intel Xeon).", "Together these used 2.7 vCPU-hours."]}}